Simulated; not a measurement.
{"formula": "Mg2SiO4", "space_group": "Pnma", "property": "orbital make-up of the electronic states", "method": {"name": "r²SCAN, with Löwdin's projections of the states", "program": "our DFT code", "known_error": "In our tests on 61 crystals, our DFT code and VASP agreed within 0.05 eV on a centre and 1 point on a share nine times in ten, but another choice of orbitals often changes a share by 10 to 60% of itself, and typically moves a centre by 0.1 eV, or by 0.3 for an early metal's d and 0.7 for a metal's p."}, "notes": ["Our DFT code projects the states on free atoms' orbitals, made orthogonal by Löwdin's method, and our own script averages over energy, so counts and shares are approximate.", "A shell's centre is the mean energy of the middle 80% of its filled states, over all its element's atoms, and its marks are the means around their 10% and 90% points. Its count includes its share of the bonds, so a formally empty shell has one too.", "What a shell has below the lowest energy that is counted, as in the 2s bands of N, O and F, is left out, so its count can be short.", "Energies are from the valence-band top, and states are counted down to −12 eV. A shell may have gaps between its marks, so its centre is a mean and needn't be a level. Weight in a distant band can pull a mark far out, and the centre too.", "The shares of the highest filled and the lowest empty state are means over any states that are degenerate with them. Those within 0.3 eV can differ, since a flatter band nearby can outweigh that state.", "The remaining notes are on the crystal's structure and ground state.", "The gap in r²SCAN is typically 20 to 30% too narrow, by our tests."], "caution": "Some of these results are doubtful; see the notes after them.", "structure": {"cell": {"a": 10.183, "b": 5.974, "c": 4.752}, "sites": [["Mg", "4a", 0, 0, 0], ["Mg", "4c", 0.2233, 0.25, 0.4911], ["Si", "4c", 0.4062, 0.25, 0.9259], ["O", "4c", 0.0535, 0.25, 0.722], ["O", "4c", 0.4084, 0.25, 0.266], ["O", "8d", 0.163, 0.5326, 0.2765]], "relaxed_in": "r²SCAN", "starting_structure": "a measured one from the Crystallography Open Database"}, "values": {"filled_shells": {"Si 3p": {"electrons_per_atom": 0.9, "centre_eV": -3.88, "lower_mark_eV": -4.9, "upper_mark_eV": -2.4}, "O 2p": {"electrons_per_atom": 5.3, "centre_eV": -2.26, "lower_mark_eV": -4.8, "upper_mark_eV": -0.6}}, "shares_within_0.3_eV_of_the_valence_band_top_percent": {"O 2p": 98, "the rest": 1}, "shares_within_0.3_eV_of_the_conduction_band_bottom_percent": {"O 2p": 3, "Si 3p": 2, "the rest": 95}, "shares_of_the_highest_filled_state_percent": {"O 2p": 99, "the rest": 1}, "shares_of_the_lowest_empty_state_percent": {"Si 3p": 2, "O 2p": 1, "the rest": 97}}, "ground_state": {"method": "r²SCAN", "program": "our DFT code", "energy_above_hull_meV_per_atom": 0, "magnetic_order": "none"}, "notes_on_the_results": {"notes": ["The rest of the states lies in shells that aren't named, such as most elements' outer s, or in no orbital, as between the atoms. At the conduction-band bottom it is so large that the named shells are a poor description. Most metals' empty p shells aren't projected on, so their neighbours' counts and shares take in part of that weight.", "The remaining notes are on the crystal's structure and ground state.", "Only estimates put some other structures of this formula higher, so one may still be lower. They rest partly on a stored DFT result in ABINIT's r²SCAN, shifted by a fit to the scale of our DFT code's r²SCAN, and partly on structures that a learned potential relaxed, and DFT didn't."]}, "run_times": {"this_property": ["Our DFT code, r²SCAN single point with density of states (28 atoms, 90 k-points, 720-point k-mesh for the density of states): 58 s on 16 vCPUs (AMD EPYC)."]}}